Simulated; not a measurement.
{"formula": "V5W5Si6", "space_group": "Amm2", "property": "magnetic ground state among collinear orders", "method": {"name": "r²SCAN", "program": "dft", "known_error": "On metals of V to Ni other than oxides and halides in our tests, it told rightly whether a magnet has a net moment or is an antiferromagnet in 82 of 96, made strong magnets' net moments 14% too large on average, and gave moments to 13 of 22 that have no magnetic order. Its competing phases and elements may have used any of our builds. Put on one zero, their energies agreed within 0.13 meV per atom in nine of ten, but about one magnetic run in fifty ended in another state."}, "notes": ["The moments are spins alone, and a site's is that within a sphere whose radius is about 0.4 of its atom's shortest bond.", "A label such as V1 counts that element's sites, in the structure's order.", "The values with spin–orbit coupling rest on a further run, with no atom moved and the spins started along c. All the others leave it out.", "Plain r²SCAN's moments in the antiferromagnetic metals that we tested were about right where the measured ones are large, but 1 to 2 μB too high where those are about 2 μB or less. Plain r²SCAN also gives moments, small or large, to many metals that have no magnetic order."], "caution": "Some of these results are doubtful; see the notes after them.", "structure": {"cell": {"a": 4.832, "b": 12.405, "c": 7.171}, "sites": [["V", "2a", 0, 0, 0], ["V", "8f", 0.2491, 0.1673, 0.2596], ["W", "2b", 0.5, 0, 0.5195], ["W", "4d", 0, 0.1205, 0.6362], ["W", "4e", 0.5, 0.1196, 0.8798], ["Si", "2a", 0, 0, 0.351], ["Si", "2b", 0.5, 0, 0.1614], ["Si", "4d", 0, 0.1983, 0.9607], ["Si", "4e", 0.5, 0.2019, 0.557]], "relaxed_in": "r²SCAN", "starting_structure": "a calculated one from the Alexandria database"}, "values": {"magnetic_order": "antiferromagnetic", "kind_of_order_is_decided_in_this_method": false, "net_moment_μB_per_formula_unit": 0.0, "site_moments_μB": {"V1": [0.74, -0.74], "V2": [0.04, -0.04]}, "with_spin_orbit": {"sizes_of_spin_moments_μB": {"V": {"from": 0.04, "to": 0.74}}}, "without_it_on_the_same_k_points": {"sizes_of_spin_moments_μB": {"V": {"from": 0.04, "to": 0.77}}}, "list_of_orders": [{"order": "parallel spins", "energy_meV_per_magnetic_atom": 0}, {"order": "the ground state's order (spins opposed in all of the V1–V1 pairs at 4.83 Å and none at 7.17 Å)", "energy_meV_per_magnetic_atom": 0.2}, {"order": "spins opposed in all of the V1–V1 pairs at 4.83 Å and 2/3 at 7.17 Å", "energy_meV_per_magnetic_atom": 4.2}, {"order": "spins opposed in half of the V1–V1 pairs at 4.83 Å and 2/3 at 7.17 Å (0.6 μB on V)", "energy_meV_per_magnetic_atom": 8.3}]}, "ground_state": {"method": "r²SCAN", "program": "dft", "energy_above_hull_meV_per_atom": 0}, "notes_on_the_results": {"notes": ["By their coarse meshes of k-points, the list's energies can be several meV off.", "The magnetic order is undecided, since the lowest states are too close to rank with confidence. One of them has a net moment of 0.8 μB per formula unit, and the values are for another. Spins are opposed in all of the V1–V1 pairs at 4.83 Å. The spins form alternating (100) layers, 4.8 Å apart.", "This is the lowest state found from eight collinear starts. The list's distances and energies, per magnetic atom, are from rougher runs with fewer k-points, on the structure relaxed from parallel spins. With the full k-points, and relaxed only where that promised a gain, this state lies 0.4 meV per magnetic atom below parallel spins. Relaxing this order promised next to no gain, so its structure is the one to which the parallel start relaxed. The list leaves out further states, from +8.4 up. The atoms that count as magnetic here are 1/5 of the V."]}}